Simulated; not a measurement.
{"series": "Ti in place of Ga at the dislocations of GaN", "what_changes": "the dislocation", "about": "These values are gathered from the members' own records, and the series may have further members that aren't given here. A pair of members is compared in the methods that have both. The methods disagree on it if two put it in opposite orders, each by more than any stated margin, and it's otherwise too close to tell if one is within that margin. Signs are counted likewise. A percentage is null where the mean size is within the margin. Agreement between methods doesn't show that they're right.", "quantities": [{"quantity": "the binding energy at the best place found, with the Fermi level at mid-gap unless a note says otherwise, in eV (positive for attraction)", "methods_and_checks": ["Plane-wave PAW DFT, on periodic arrays of dislocations 1 to 4 nm apart. r²SCAN relaxed the structures, and the other methods are single points. This kind of calculation missed its small check against measurements. In Si, r²SCAN binds neutral O 44% and neutral B 90% more strongly than measured, and neutral Au 53% more weakly, though measurements average over sites. A weaker check of sites, mostly against images of nitride alloys, passed with 9 of 10: in eight cases in GaN, AlN and diamond (four from one experiment) r²SCAN puts the solute on the observed side of the core, as its size alone would, and in GaN it picks the dislocation that gathers more Al, but not the one that gathers more Mg. Binding energies in other hosts, and the charge levels, are unchecked."], "members": [{"member": "perfect basal screw dislocation (shuffle set)", "note": "Its charge is +1 at the core and +1 in the perfect crystal.", "r²SCAN": 0.57, "HSE06": 0.56, "dielectric-dependent r²SCAN hybrid": 0.58}, {"member": "threading edge (a-type) dislocation (5/7 ring)", "note": "Its charge is +1 at the core and +1 in the perfect crystal. Its Fermi level is 51% of the way up the gap. Its record lists doubts.", "r²SCAN": 0.39, "HSE06": 0.27, "dielectric-dependent r²SCAN hybrid": 0.43}, {"member": "threading edge (a-type) dislocation (8 ring)", "note": "Its charge is +1 at the core and +1 in the perfect crystal. Its record lists doubts.", "r²SCAN": 0.99, "HSE06": 0.89, "dielectric-dependent r²SCAN hybrid": 0.83}, {"member": "threading screw (c-type) dislocation", "note": "Its charge is +1 at the core and +1 in the perfect crystal.", "r²SCAN": 0.95, "HSE06": 0.96, "dielectric-dependent r²SCAN hybrid": 1.0}, {"member": "threading mixed (a+c) dislocation", "note": "Its charge is +1 at the core and +1 in the perfect crystal. Its record lists doubts.", "r²SCAN": 0.93, "HSE06": 1.0, "dielectric-dependent r²SCAN hybrid": 1.15}], "agreement": {"margin": 0.03, "all methods": {"on_each_member's_sign": {"agree": 5, "disagree": 0}, "on_each_pair's_order": {"agree": 7, "disagree": 2, "too_close_to_tell": 1}}, "HSE06 against r²SCAN": {"on_each_member's_sign": {"agree": 5, "disagree": 0}, "on_each_pair's_order": {"agree": 7, "disagree": 2, "too_close_to_tell": 1}, "mean_difference": -0.03, "mean_absolute_difference_as_percent_of_the_mean_size": 8.1, "mean_absolute_difference_in_changes_between_members_as_percent_of_their_mean_size": 31.0}, "dielectric-dependent r²SCAN hybrid against r²SCAN": {"on_each_member's_sign": {"agree": 5, "disagree": 0}, "on_each_pair's_order": {"agree": 7, "disagree": 2, "too_close_to_tell": 1}, "mean_difference": 0.032, "mean_absolute_difference_as_percent_of_the_mean_size": 12.5, "mean_absolute_difference_in_changes_between_members_as_percent_of_their_mean_size": 50.6}}}]}